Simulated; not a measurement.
{"formula": "Bi7Ta3O18", "space_group": "P1", "property": "Seebeck coefficient against doping and temperature", "of": {"carriers": "holes"}, "method": {"name": "Boltzmann equation at a constant relaxation time, on r²SCAN's bands with spin–orbit coupling", "program": "The DFT code and BoltzTraP2 26.3.1", "known_error": "In our only tests with gaps over 1 eV in r²SCAN, on three oxides and TiCoSb, whose gaps reach 2.2 eV, it fell short of all 14 measured coefficients, typically by a third. Our checks add no k-points between the lines that a note describes, so a value can occasionally be off by several times what they show, above all where many bands cross near an edge, as in a supercell."}, "notes": ["Each mass is that of one parabolic band with as many holes and the same conductivity or Seebeck coefficient.", "While one sign of carrier conducts, the coefficient depends on how the relaxation time changes with energy, and not on its length. The second set of values has scattering in proportion to the density of states, which in doped crystals missed measurements by more, nearly always falling short, and sometimes had the wrong sign.", "The highest power factor is sought among the dopings of 10¹⁷ to 10²¹ per cm³ that give the coefficient the carriers' own sign, and leave the Fermi level within 0.5 eV of the gap.", "Doping only moves the Fermi level in the static crystal's bands, which is crude at 10²¹ per cm³. Phonon drag and polarons are left out, and whether the crystal can be so doped or so heated isn't calculated.", "The remaining notes are on the crystal's structure and ground state.", "With spin–orbit coupling a gap in r²SCAN is usually too narrow, so it needn't be nearer the real one than the gap without."], "caution": "Some of these results are doubtful; see the notes after them.", "values": {"net_doping_per_cm3": [1e+18, 1e+19, 1e+20, 1e+21], "seebeck_coefficient_microvolt_per_K": {"300 K": [666, 467, 266, 52], "600 K": [698, 499, 300, 92], "900 K": [722, 524, 325, 122]}, "seebeck_coefficient_with_scattering_by_density_of_states_microvolt_per_K": {"300 K": [690, 492, 291, 56], "600 K": [701, 502, 302, 78], "900 K": [713, 515, 315, 102]}, "seebeck_coefficient_by_axis_microvolt_per_K": {"best conducting": {"300 K": [670, 471, 270, 49], "600 K": [694, 495, 295, 81], "900 K": [713, 514, 314, 106]}, "second": {"300 K": [null, null, null, null], "600 K": [null, null, 334, 204], "900 K": [820, 622, 424, 224]}, "third": {"300 K": [680, 481, 287, null], "600 K": [759, 560, 350, null], "900 K": [null, null, null, null]}}, "conductivity_over_relaxation_time_1e18_per_ohm_m_s": {"300 K": [0.0039, 0.039, 0.39, 3.2], "600 K": [0.0031, 0.031, 0.31, 2.5], "900 K": [0.0024, 0.024, 0.23, 1.9]}, "conductivity_over_relaxation_time_by_axis_1e18_per_ohm_m_s": {"best conducting": {"300 K": [0.011, 0.11, 1.1, 8.9], "600 K": [0.0085, 0.085, 0.83, 6.5], "900 K": [0.0063, 0.062, 0.61, 4.8]}, "second": {"300 K": [null, null, null, 0.39], "600 K": [null, null, 0.054, 0.61], "900 K": [0.00059, 0.0059, 0.059, 0.66]}, "third": {"300 K": [0.0003, 0.003, 0.029, 0.29], "600 K": [0.00038, 0.0038, 0.038, null], "900 K": [null, null, null, null]}}, "fermi_level_below_the_valence_band_top_eV": {"300 K": [-0.15, -0.1, -0.03, 0.07], "600 K": [-0.34, -0.22, -0.1, 0.05], "900 K": [-0.55, -0.37, -0.19, 0.02]}, "conductivity_mass_in_electron_masses": {"300 K": [7.2, 7.2, 7.3, 8.8], "600 K": [9.0, 9.0, 9.1, 11], "900 K": [12, 12, 12, 15]}, "seebeck_mass_in_electron_masses": {"300 K": [3.8, 3.8, 3.6, 1.8], "600 K": [2.4, 2.4, 2.4, 1.6], "900 K": [2.0, 2.0, 1.9, 1.5]}, "highest_power_factor_over_relaxation_time_1e10_W_per_m_K2_s": {"300 K": 3.2, "600 K": 3.6, "900 K": 3.6}, "doping_at_that_power_factor_per_cm3": {"300 K": 2e+20, "600 K": 3e+20, "900 K": 4e+20}, "seebeck_coefficient_at_that_power_factor_microvolt_per_K": {"300 K": 191, "600 K": 194, "900 K": 197}, "gap_of_these_bands_eV": 2.67}, "structure": {"cell": {"a": 6.655, "b": 7.613, "c": 16.687, "alpha": 103.15, "beta": 94.23, "gamma": 90.06}, "sites": [["Bi", "1a", 0, 0, 0], ["Bi", "1a", 0.0025, 0.4811, 0.9764], ["Bi", "1a", 0.132, 0.0336, 0.5845], ["Bi", "1a", 0.1297, 0.5413, 0.6197], ["Bi", "1a", 0.2998, 0.9045, 0.7992], ["Bi", "1a", 0.3573, 0.3889, 0.7959], ["Bi", "1a", 0.4681, 0.7556, 0.016], ["Bi", "1a", 0.4751, 0.2534, 0.0173], ["Bi", "1a", 0.6162, 0.8046, 0.616], ["Bi", "1a", 0.6292, 0.2927, 0.5884], ["Bi", "1a", 0.669, 0.0984, 0.2009], ["Bi", "1a", 0.7206, 0.5939, 0.1897], ["Bi", "1a", 0.9013, 0.7033, 0.4116], ["Bi", "1a", 0.9587, 0.2159, 0.4048], ["Ta", "1a", 0.1915, 0.8427, 0.188], ["Ta", "1a", 0.1952, 0.341, 0.1902], ["Ta", "1a", 0.418, 0.4611, 0.4167], ["Ta", "1a", 0.4237, 0.9566, 0.4119], ["Ta", "1a", 0.828, 0.6462, 0.7936], ["Ta", "1a", 0.8334, 0.1417, 0.7908], ["O", "1a", 0.1228, 0.579, 0.7598], ["O", "1a", 0.1276, 0.1781, 0.7781], ["O", "1a", 0.1179, 0.505, 0.434], ["O", "1a", 0.1239, 0.9272, 0.4443], ["O", "1a", 0.1348, 0.5978, 0.2007], ["O", "1a", 0.1625, 0.3143, 0.0606], ["O", "1a", 0.1655, 0.739, 0.0616], ["O", "1a", 0.2421, 0.0777, 0.1605], ["O", "1a", 0.2882, 0.8222, 0.6656], ["O", "1a", 0.303, 0.9275, 0.2993], ["O", "1a", 0.3086, 0.9812, 0.9652], ["O", "1a", 0.3179, 0.3677, 0.2978], ["O", "1a", 0.316, 0.4717, 0.9347], ["O", "1a", 0.333, 0.3243, 0.6473], ["O", "1a", 0.3575, 0.2192, 0.4375], ["O", "1a", 0.4568, 0.9779, 0.5372], ["O", "1a", 0.4601, 0.563, 0.5369], ["O", "1a", 0.4711, 0.6983, 0.3952], ["O", "1a", 0.4912, 0.3664, 0.156], ["O", "1a", 0.4913, 0.7872, 0.1577], ["O", "1a", 0.5472, 0.1005, 0.8026], ["O", "1a", 0.553, 0.7032, 0.8035], ["O", "1a", 0.6449, 0.0378, 0.0725], ["O", "1a", 0.6947, 0.0068, 0.4012], ["O", "1a", 0.6992, 0.4034, 0.4058], ["O", "1a", 0.7378, 0.5294, 0.0644], ["O", "1a", 0.7766, 0.5397, 0.6687], ["O", "1a", 0.7744, 0.1382, 0.6723], ["O", "1a", 0.798, 0.41, 0.8208], ["O", "1a", 0.8812, 0.7813, 0.5385], ["O", "1a", 0.8872, 0.8817, 0.764], ["O", "1a", 0.9038, 0.1604, 0.912], ["O", "1a", 0.9113, 0.8939, 0.197], ["O", "1a", 0.9153, 0.2987, 0.2016], ["O", "1a", 0.9311, 0.7474, 0.9066], ["O", "1a", 0.9693, 0.2572, 0.533]], "relaxed_in": "r²SCAN", "starting_structure": "a measured one from the Crystallography Open Database"}, "ground_state": {"method": "r²SCAN", "program": "dft", "energy_above_hull_meV_per_atom": 3, "magnetic_order": "none"}, "notes_on_the_results": {"notes": ["The holes are so heavy that they may hop rather than move in bands, which the calculation assumes.", "The bands have a gap of 2.67 eV, against a gap of 3.00 eV without spin–orbit coupling.", "The sums count the calculated bands' states within 1.2 eV of the band edges, with BoltzTraP2's limit on the Fermi function's argument (fd._FD_XMAX) set to 60. For the second set, our script finds the mean squared velocity at each energy in bins of 0.005 meV, on up to eight randomly shifted k-meshes.", "BoltzTraP2 interpolated the bands from 555 k-points that symmetry leaves distinct, and misses further points near the edges by about 2 meV. The crystal's lattice planes lie up to 16.2 Å apart, so each k-point near a band edge was put on a line of 16 across the zone, at right angles to those planes. As a check, the sums were repeated with lines of half as many, and with a Fourier series that is smoother from one line to the next, each time with other random shifts. That changes the given tables of Seebeck coefficients and conductivities by 5% or less, with a coefficient's size taken as at least 86 μV/K and at most 500. Any that it changes by over 5%, or doesn't give, is null, as is an axis's coefficient wherever its conductivity is. So is any mass or power factor that rests on one, or itself changes by over 10%, or whose best doping isn't settled.", "The values without an axis are for grains of all orientations side by side. In so low a symmetry the axes are the conductivity's principal ones, which are found anew at each doping and temperature. It can conduct under 5% as well along the second and along the third as it does at best, so the coefficient there is of little use.", "The remaining notes are on the crystal's structure and ground state.", "The ground state's band edges weren't searched for again with spin–orbit coupling, so its gap with that may be too wide.", "Without spin–orbit coupling, a wide gap in r²SCAN of an oxide of Bi is typically within about 10% of the measured edge of absorption."]}, "run_times": {"this_property": ["r²SCAN+SOC single point with band energies, 4 runs (56 atoms, 12 k-points): from 2.0 min (bands at 7 k-points) to 7.9 min (bands at 50 k-points) on 16 vCPUs (Intel Xeon), summing to 23 min.", "r²SCAN+SOC single point with band energies, 6 runs (56 atoms, 12 k-points): from 12 min (bands at 77 k-points) to 29 min (bands at 78 k-points) on 16 vCPUs (Intel Xeon), summing to 1.9 h.", "BoltzTraP2, band interpolation and Boltzmann transport, 3 runs (56 atoms, 62 bands): from 38 s (279 irreducible k-points) to 67 s (555 irreducible k-points) on 4 vCPUs (Intel Xeon), summing to 2.8 min.", "Together these used 37 vCPU-hours."]}}